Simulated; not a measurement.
{"film": "amorphous InGaZnO₄ (cooled at 3 K/ps)", "defect": "one added H", "method": "Plane-wave PAW DFT in VASP 6.6.1, with the potentials In_d, Ga_d_GW, Zn, O and H, at 450 eV, in a periodic amorphous cell of about 72 metal atoms, made self-consistent at the one k-point (¼, ¼, ¼). Each run begins with a rough one in PBEsol, which in a charged cell gives a BRMIX warning, as it starts from neutral atoms. Every run is a single point at a structure that r²SCAN relaxed in our DFT code, in a cell that a learned potential had quenched. A defect's structure is a minimum from a search about one site. It needn't be the lowest there, nor its charge the stable one. The cell has one defect for about 100 O, and a uniform background cancels any charge. Its O are matched to the perfect film's by the least movement, which also names any vacant site, and a distance from the defect is from the nearest of that site and its H. r²SCAN and LAK are meta-GGAs, and HSE06 is a screened hybrid. A quadrupole coupling, as NMR sees it, is C_Q = eQV_zz/h, where V_zz is the largest principal value in size of the electric field gradient at the nucleus, with the atoms at rest and no spin. η is that tensor's asymmetry, from 0 to 1, and near 1 the sign of C_Q means little. Q is 2.85783 for ²H, −25.58 for ¹⁷O, 772 for ¹¹⁵In, 107 for ⁷¹Ga and 122 for ⁶⁷Zn, in mb (Pyykkö, Mol. Phys. 116, 1328, 2018), the last good to 8%. The cores are frozen, so their polarisation is left out. The atoms described are any H, any hydroxyl's O, the nearest metal to any H on metal and, where electrons are trapped, the nearby metal or pair of metals whose spheres gain most s electrons in r²SCAN. Beside an H, those must also match the metals that hold the electrons in our DFT code. If that leaves no O or no metal, the most changed one is added, which is that within 4 Å whose 1s level the defect moves most, up or down. In, Ga and Zn count as bonded to O within 2.65, 2.35 and 2.5 Å, and to H within 2.45, 2.2 and 2.25, and H to O within 1.3.", "film's_making": "The film is modelled by 8 cubic, periodic and stoichiometric cells of 168 atoms, with no surface and no hydrogen of their own. A learned potential cooled each from a melt, at 3 K/ps from 1,900 to 700 K, at no pressure. r²SCAN relaxed the cells to zero pressure, though a cube keeps a shear stress of about 1 GPa, and aged them: it put a vacancy (neutral, and +2) or a proton at each O, or a hydride beside each metal atom, relaxed, undid that and relaxed again, and kept any form that was over 0.04 eV lower with no O–O or metal–metal bond. A wider search can still find lower ones. A sputtered or ALD film isn't made so, and its structure may differ.", "known_errors": "Against PySCF's r²SCAN with all electrons in 11 small molecules, the gradients at In, Ga and Zn were on average 10 to 12% too small with the usual potentials, and 2 to 4% with semicore ones, which free the next s and p shells. With either they were about 4% too small at O, and 3% too large at H. In four cells of amorphous InGaZnO₄, semicore potentials raised In's by 10%, Ga's by 9% and Zn's by 4%. No value here is corrected for that. In five defects' cells with the usual potentials, a cutoff of 600 eV or four k-points moved an element's in r²SCAN by under 1% on average. No larger cell was tried, and no second code has repeated a film.", "lab_check": "Against seven measured couplings of Zn, Ga and O in crystalline oxides and hydroxides, r²SCAN's median miss was 20%, which misses our bar of 15%, LAK's 20% and HSE06's 18%. r²SCAN's were 20 to 26% too small at three Ga, 43% at the one Zn, and up to 17% too large at three O. With semicore potentials, which we tried afterwards, its median miss was 18%. We found none at In or H, or in a film.", "series": "Quadrupole couplings: added H atoms in amorphous InGaZnO₄ (cooled at 3 K/ps)", "cell": {"name": "cell 1, site 100, from a later search", "atoms_with_no_defect": "In24 Ga24 Zn24 O96", "side_Å": 12.86, "film's_density_g/cm³": 5.88}, "charge": "+1", "hydrogen_is": "a hydroxyl", "atoms_within_4_Å_of_the_defect_or_described_below,_by_their_numbers_in_this_cell,_xyz_in_Å": "H 168: 0.00 0.00 0.00; O 81: 0.74 -0.62 0.10; O 126: -1.51 1.41 0.75; Ga 24: 1.92 -0.64 -1.44; In 8: -0.12 -2.09 1.63; O 154: -2.06 -1.57 1.15; O 165: 1.53 1.94 1.46; Ga 34: -0.22 2.54 1.43; O 132: 0.57 -1.32 -2.70; O 134: -2.37 -0.06 -1.94; O 116: 1.89 1.22 -2.09; In 16: 2.37 0.17 1.99; Zn 54: -0.72 0.17 -3.06; O 83: 0.77 -0.56 3.07; O 127: 3.31 0.18 -0.11; O 103: -0.87 2.15 -2.41; In 14: -2.55 1.91 -1.11; In 20: 0.83 3.18 -1.61; In 3: -3.44 -1.29 -0.53; O 85: -0.27 -3.63 -0.70; O 99: 1.62 -3.11 1.32; Ga 25: -3.14 1.28 1.69; Zn 56: -0.52 -2.96 -2.47; O 105: 0.16 3.90 0.25", "nuclei": [{"nucleus": "²H of atom 168", "is": "a hydroxyl's H", "neighbours_(and_how_many_O_each_metal_has)": "nearest O at 0.972 and 2.20 Å; its O has Ga at 1.94 Å (5 O), In at 2.29 Å (6 O), In at 2.62 Å (6 O)", "C_Q_MHz": {"r²SCAN": 0.282, "LAK": 0.282, "HSE06": 0.283}, "η": {"r²SCAN": 0.07, "LAK": 0.07, "HSE06": 0.07}}, {"nucleus": "¹⁷O of atom 81", "is": "a hydroxyl's O", "neighbours_(and_how_many_O_each_metal_has)": "Ga at 1.94 Å (5 O), In at 2.29 Å (6 O), In at 2.62 Å (6 O); H at 0.972 Å", "from_the_defect_Å": 0.97, "in_the_perfect_film": "Ga at 1.83 Å (5 O), In at 2.11 Å (5 O), In at 2.20 Å (6 O)", "moved_from_there_Å": 0.39, "in_the_perfect_film_in_r²SCAN": {"C_Q_MHz": -5.05, "η": 0.69}, "C_Q_MHz": {"r²SCAN": 6.67, "LAK": -6.84, "HSE06": 6.77}, "η": {"r²SCAN": 0.98, "LAK": 0.93, "HSE06": 0.94}}, {"nucleus": "¹¹⁵In of atom 16", "is": "the most changed metal within 4 Å", "neighbours": "O at 2.04, 2.07, 2.10, 2.24, 2.30 and 2.62 Å; nearest metal Ga at 2.95 Å", "from_the_defect_Å": 3.1, "in_the_perfect_film": "O at 2.04, 2.09, 2.13, 2.20, 2.27 and 2.37 Å; nearest metal Ga at 2.94 Å", "moved_from_there_Å": 0.16, "in_the_perfect_film_in_r²SCAN": {"C_Q_MHz": 165, "η": 0.93}, "C_Q_MHz": {"r²SCAN": 298, "LAK": 296, "HSE06": 311}, "η": {"r²SCAN": 0.71, "LAK": 0.71, "HSE06": 0.71}}], "other_atoms_within_4_Å": {"columns": "the atom (and its neighbours), its distance from the defect in Å, C_Q in MHz in the perfect film in r²SCAN, the same here in r²SCAN, LAK and HSE06, and η here in r²SCAN", "rows": ["O 126 (InGa2) 2.20 4.13 3.64 -3.50 3.79 1.00", "Ga 24 (5 O) 2.48 -13.1 11.1 11.3 11.3 0.46", "In 8 (6 O, was 5 O) 2.65 -275 -352 -352 -374 0.49", "O 154 (In3) 2.83 4.78 4.62 4.28 4.87 0.58", "O 165 (In2Ga) 2.87 5.19 5.17 4.72 5.45 0.25", "Ga 34 (4 O) 2.92 23.7 20.4 20.2 20.9 0.71", "O 132 (InGaZn2) 3.06 -2.29 -2.40 -2.31 -2.42 0.54", "O 134 (In3Zn) 3.06 -2.27 -2.29 -2.22 -2.38 0.35", "O 116 (InGa2Zn) 3.07 -2.88 -2.74 -2.67 -2.81 0.68", "Zn 54 (5 O) 3.15 -13.9 -13.9 -14.3 -14.2 0.86", "O 83 (In3Zn) 3.22 1.62 -1.47 -1.31 -1.64 0.53", "O 127 (InGa2Zn) 3.32 -2.69 -1.94 -1.80 -2.04 0.47", "O 103 (In2Zn2) 3.35 1.43 -1.65 -1.53 -1.77 0.87", "In 14 (6 O) 3.37 211 -227 -226 -240 0.89", "In 20 (5 O) 3.66 372 380 374 400 0.26", "In 3 (6 O) 3.71 -183 -178 -176 -188 0.76", "O 85 (GaZn2) 3.71 3.32 3.34 3.08 3.47 0.26", "O 99 (InZn2) 3.75 3.48 4.39 3.99 4.64 0.53", "Ga 25 (4 O) 3.79 18.3 17.8 17.7 18.4 0.58", "Zn 56 (4 O) 3.89 13.5 13.4 13.7 13.7 0.71", "O 105 (InGaZn) 3.92 5.32 4.96 4.69 5.12 0.66"]}, "run_times": ["r²SCAN ground state, with core levels and field gradients, in VASP, 2 runs (168 to 169 atoms): 471 to 715 s each on 16 vCPUs (Intel Xeon).", "LAK ground state, with core levels and field gradients, in VASP (169 atoms): 969 s on 16 vCPUs (AMD EPYC).", "HSE06 ground state, with core levels and field gradients, in VASP (169 atoms): 2,998 s on 16 vCPUs (AMD EPYC)."]}